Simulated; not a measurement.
{"formula": "Fe6ZnInN2", "space_group": "R-3m", "property": "relaxed structure and formation energy", "method": {"name": "r²SCAN", "program": "dft", "known_error": "On magnetic metals in our tests, it missed measured formation enthalpies by 0.08 eV per atom and volumes by 2% on average. Its competing phases and elements may have used any of our builds. Put on one zero, their energies agreed within 0.13 meV per atom in nine of ten, but about one magnetic run in fifty ended in another state."}, "notes": ["A learned potential took the relaxation's first steps, and DFT finished it. No distortion of lower symmetry was looked for, except any that an order of spins or orbitals brings, so the crystal may be unstable against one.", "The hull is built from a list of measured and predicted phases of these elements, in the same method. Most of those were relaxed by a learned potential and then loosely by DFT, which in a few left the potential's cell as it was.", "In our tests the cohesive energies of 22 transition metals missed by 0.4 eV per atom on average, and a compound carries its elements' errors in proportion.", "The states at the Fermi level are averaged over about 0.1 eV.", "A label such as Fe1 counts that element's sites, in the structure's order.", "Our list of phases has no other structure of this formula, so none was compared.", "r²SCAN can give a metal moments that are too large, or that the real one lacks, and can choose the wrong order."], "caution": "Some of these results are doubtful; see the notes after them.", "structure": {"cell": {"a": 5.387, "c": 13.877}, "sites": [["Fe", "9d", 0.5, 0, 0.5], ["Fe", "9e", 0.5, 0, 0], ["Zn", "3a", 0, 0, 0], ["In", "3b", 0, 0, 0.5], ["N", "6c", 0, 0, 0.2502]], "relaxed_in": "r²SCAN", "before_relaxation": {"source": "a calculated one, made by putting other elements into a structure from the Materials Project or the Crystallography Open Database and relaxing it with the learned potential PET-OMat", "space_group": "Fm-3m", "cell": {"a": 7.724}, "sites": [["Fe", "24d", 0, 0.25, 0.25], ["Zn", "4a", 0, 0, 0], ["In", "4b", 0.5, 0.5, 0.5], ["N", "8c", 0.25, 0.25, 0.25]]}}, "values": {"formation_energy_eV_per_atom": -0.012, "energy_above_hull_meV_per_atom": 65, "cohesive_energy_eV_per_atom": 4.16, "band_gap_eV": 0.0, "states_at_fermi_level_per_eV_per_atom": 0.68, "unenhanced_sommerfeld_coefficient_mJ_per_K2_per_mol_of_atoms": 1.61, "density_g_per_cm3": 7.76, "volume_Å3_per_atom": 11.62, "magnetic_order": "ferrimagnetic", "kind_of_order_is_decided_in_this_method": true, "net_moment_μB_per_formula_unit": 0.32, "dimensions_of_bonding": 3, "is_polar": false, "nearest_neighbours_Å": {"Fe–N": 1.94, "Fe–In": 2.69, "Fe–Zn": 2.69}, "neighbours": {"Fe1": "2 N at 1.94 Å (180° apart), 8 Fe (4 at 2.69 and 4 at 2.79 Å), 2 In at 2.69 Å and 2 Zn at 2.79 Å", "Fe2": "2 N at 1.94 Å (180° apart), 8 Fe (4 at 2.69 and 4 at 2.79 Å), 2 Zn at 2.69 Å and 2 In at 2.79 Å", "Zn": "12 Fe (6 at 2.69 and 6 at 2.79 Å) [cuboctahedron]", "In": "12 Fe (6 at 2.69 and 6 at 2.79 Å) [cuboctahedron]", "N": "6 Fe at 1.94 Å [NFe₆ octahedron]"}, "shortest_distances_of_other_pairs_Å": {"Zn–In": 3.88}, "lowest_mixture_of_other_formulas": [{"formula": "Fe8N", "space_group": "I4/mmm", "share_of_atoms": 0.486, "formation_energy_eV_per_atom": -0.06, "structure_is_from": "the Materials Project"}, {"formula": "FeN", "space_group": "F-43m", "share_of_atoms": 0.292, "formation_energy_eV_per_atom": -0.15, "structure_is_from": "the Materials Project"}, {"formula": "ZnIn2", "space_group": "Fm-3m", "share_of_atoms": 0.15, "formation_energy_eV_per_atom": -0.011, "structure_is_from": "Alexandria"}, {"formula": "Fe4Zn9", "space_group": "I-43m", "share_of_atoms": 0.072, "formation_energy_eV_per_atom": -0.031, "structure_is_from": "the Materials Project"}], "energy_above_that_mixture_meV_per_atom": 65}, "notes_on_the_results": {"notes": ["The crystal's relaxation began in space group Fm-3m with 10 atoms in the primitive cell, and didn't keep that symmetry.", "The formation energy is relative to ferromagnetic bcc Fe, hcp Zn, tetragonal In and N₂ molecules.", "Against the structure on which the magnetic orders were first compared, the lowest one's relaxation strains the crystal by up to 4.1%."]}, "run_times": {"relaxation_and_ground_state": ["r²SCAN single point, 13 runs: from 5 s (10 atoms, 5×5×5 k-mesh, spin-polarised) to 63 s (20 atoms, 216 k-points, spin-polarised, light settings) on 4 vCPUs, summing to 3.5 min.", "r²SCAN single point, 4 runs (20 atoms, spin-polarised, light settings): from 8 s to 21 s (both of those: 216 k-points) on 16 vCPUs, summing to 59 s.", "r²SCAN relaxation (10 atoms, 7×7×7 k-mesh, spin-polarised, 6 steps): 5 s on 16 vCPUs (AMD EPYC).", "r²SCAN relaxation (10 atoms, 7×7×7 k-mesh, spin-polarised, 6 steps): 19 s on 4 vCPUs (AMD EPYC).", "r²SCAN single point, 3 runs (10 atoms, spin-polarised, light settings): from 12 s (6×6×6 k-mesh) to 37 s (7×7×7 k-mesh) on 4 vCPUs, summing to 66 s.", "r²SCAN relaxation (10 atoms, 7×7×7 k-mesh, spin-polarised, 8 steps): 2.0 min on 4 vCPUs (AMD EPYC).", "r²SCAN single point with band energies (10 atoms, 9×9×9 k-mesh, bands at 189 k-points, spin-polarised): 29 s on 4 vCPUs (AMD EPYC).", "Together these used 47 vCPU-minutes."]}}